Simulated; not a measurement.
{"formula": "NaSbS2", "space_group": "C2/c", "property": "point defect", "of": {"defect": "F on S's site"}, "method": {"name": "HSE06 supercell at one k-point, with the atoms held where r²SCAN left them after a search in PBEsol, and corrected for its size", "program": "VASP 6.6.1, with our DFT code for the band gap and the permittivities, and pydefect 0.10.1 for the correction", "known_error": "Twenty donors' levels were 0.13 eV from measured ones on average, but the eight deeper than 0.1 eV were 0.3 off and the worst 1.2."}, "notes": ["Only the nearest neighbours are listed, so longer bonds may be left out.", "The remaining notes are on the crystal's structure and ground state.", "The gap in r²SCAN is typically 20 to 30% too narrow, by our tests."], "caution": "Some of these results are doubtful; see the notes after them.", "structure": {"cell": {"a": 8.285, "b": 8.328, "c": 6.863, "beta": 124.58}, "sites": [["Na", "4e", 0, 0.1343, 0.25], ["Sb", "4e", 0, 0.6015, 0.25], ["S", "8f", 0.2213, 0.4114, 0.2407]], "relaxed_in": "r²SCAN", "starting_structure": "a measured one from the Crystallography Open Database"}, "values": {"host_band_gap_eV": 1.57, "stable_charges": null, "transition_levels": [{"charges": "+1/-1", "above_valence_band_eV": null, "below_conduction_band_eV": null}]}, "ground_state": {"method": "r²SCAN", "program": "our DFT code", "energy_above_hull_meV_per_atom": 0, "magnetic_order": "none"}, "notes_on_the_results": {"notes": ["Charges from +1 to −1 were calculated, in a supercell of 48 atoms whose images lie 10.8 Å apart. There, at one mean-value k-point, away from Γ, VASP relaxed 14 defect structures with PBEsol, and then, with r²SCAN, the best at each charge that the defect held. A relaxation stops, often at its first step in the second functional, once it is predicted to gain under 4 meV more in the first or 8 meV in the second, and that gain is counted. One that runs out of steps may have up to 50 meV left. The size correction (after Kumagai and Oba) uses a static permittivity of 9 to 54 by axis. Of two sites it is on the one that is lowest at a charge of +1, by 0.02 eV in PBEsol. Its other charges were started only there, and on another site its levels may differ.", "VASP then ran HSE06 on two of the defect's structures and on the perfect cell, with the atoms held. Those are the states that were stable in r²SCAN or might become so, and the hybrid hasn't tested any other charge. The valence-band top is the perfect cell's highest level, moved by r²SCAN's step from its k-point to the true top, and the gap of 1.6 eV is HSE06's by our DFT code. These values leave out spin–orbit coupling, which narrows the ground state's gap by 0.05 eV.", "As the Fermi level rises through the gap, the defect's charge seems to go from +1 to −1. (+1/−1) isn't settled: at a charge of 0, the search for a trapped electron found only one that has at most a quarter of its orbital on any one atom, and whose depth this method can't give. Such a carrier can still be a small polaron that one atom shares with its neighbours. By r²SCAN or r²SCAN+rVV10, with the self-interaction taken out, most that we examined had over two thirds of their orbital on seven atoms. Whatever that state's energy, the charges +1 and −1 cross 1.02 eV above the valence-band top and 0.56 eV below the conduction-band bottom, so the donor level is at least that deep. The charge of −1 may not be stable at all, since the state at a charge of 0 may lie lower.", "Counting from the valence-band top, the study from r²SCAN's energies, in the same gap, has (+1/−1) unsettled at 0.90 eV.", "At a charge of +1, it has 1 Sb at 2.03 Å and 2 Na at 2.57 to 3.09 Å, where S had 2 Sb at 2.45 to 2.78 Å and 3 Na at 2.92 to 2.97 Å (of which 1 Na is now 3.23 Å away and 1 Sb is now 3.36 Å away), and lies 0.6 Å off the site. At a charge of −1, it has 3 Na at 2.24 to 3.09 Å and 1 Sb at 2.30 Å, where S had 2 Sb at 2.45 to 2.78 Å and 3 Na at 2.92 to 2.97 Å (of which 2 Sb are now 3.17 to 3.60 Å away), and lies 1.3 Å off the site.", "The remaining notes are on the crystal's structure and ground state.", "The crystal's relaxation began in space group P-1 with 8 atoms in the primitive cell, and ended within 0.03 Å of the higher symmetry of space group C2/c."]}, "run_times": {"this_property": ["Our DFT code, r²SCAN single point, 2 runs (8 atoms): 5 s (4×4×4 k-mesh) and 21 s (240 k-points) on 4 vCPUs (Intel Xeon 6975P-C).", "Our DFT code, r²SCAN single point with band energies, 2 runs (8 atoms): 7 s (100 k-points, bands at 4 k-points) and 15 s (4×4×4 k-mesh, bands at 198 k-points) on 4 vCPUs (Intel Xeon 6975P-C).", "Our DFT code, HSE06 single point with band energies (8 atoms, 100 k-points, bands at 2 k-points): 1.7 min on 16 vCPUs (AMD EPYC).", "Our DFT code, r²SCAN DFPT Γ-point phonons, permittivity and Born charges with their ground state (8 atoms, 150 k-points, 448-point k-mesh for the density and further k-points of its own for the field's response): 2.0 min on 16 vCPUs (AMD EPYC).", "pydefect, finite-size charge corrections, 18 runs: 2 to 4 s each on 4 vCPUs (AMD EPYC), summing to 45 s.", "Its runs, timed or not, include those on the perfect crystal, and the semilocal search for the defect's structures."]}}